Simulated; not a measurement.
{"formula": "Fe3OF7", "space_group": "Cc", "property": "magnetic ordering temperature, exchange couplings and magnons", "method": {"name": "r²SCAN+U (U = 2.5 eV on Fe) fit to collinear orders' energies, with a classical Monte Carlo", "program": "The DFT code and UppASD 6.0.2", "known_error": "On oxides and fluorides with a U it was mostly too low, and came within a quarter of the measured ordering temperature for 7 of 9 in our first test but only 1 of 11 in a second, where it gave 0.1 to 2 times the measured one, and it was far too high for a ferromagnetic iodide."}, "notes": ["These values belong to the calculated collinear order, which may well not be the real one, and another order would have others.", "The couplings are from the energies of collinear orders, with the relaxed crystal held. 22 runs were made, in cells of up to 44 atoms. The k-meshes have 16 to 32 points.", "The Curie–Weiss temperature is much rougher than an ordering temperature, and can have the wrong sign where couplings compete.", "A coupling's neighbours are the number of such pairs that an atom of its first site has, on average.", "With the same couplings, quantum spins S would have mean-field and Curie–Weiss temperatures (S + 1)/S times as large as these classical ones.", "With a U the couplings and magnons may still be too strong. Classical spins order too low, which can hide that in the temperature.", "An element's sites are numbered as they come in the structure.", "The remaining notes are on the crystal's structure and ground state.", "In our tests on five chlorides and bromides, the gap in r²SCAN with a U was up to 1.5 eV too narrow. We have tested no fluoride, whose gap may be several eV too narrow.", "r²SCAN+U can choose the wrong magnetic order, or give one to a crystal that really has none."], "caution": "Some of these results are doubtful; see the notes after them.", "values": {"neel_temperature_K": null, "mean_field_temperature_K": null, "curie_weiss_temperature_K": -130, "model_keeps_the_order": null, "magnon_bandwidth_meV": null, "mean_spins_with_what_they_induce_μB": {"Fe1": 5.0, "Fe2": 5.0, "Fe3": 5.0}, "chief_couplings": [{"pair": "Fe1–Fe3", "distance_Å": 2.91, "neighbours": 1, "spins": "opposed", "J_meV": -16.1}, {"pair": "Fe1–Fe3", "distance_Å": 3.16, "neighbours": 1, "spins": "opposed", "J_meV": -7.1}, {"pair": "Fe2–Fe3", "distance_Å": 2.94, "neighbours": 1, "spins": "opposed", "J_meV": -8.7}, {"pair": "Fe2–Fe3", "distance_Å": 3.16, "neighbours": 1, "spins": "parallel", "J_meV": -6.1}, {"pair": "Fe1–Fe2", "distance_Å": 2.95, "neighbours": 1, "spins": "parallel", "J_meV": -3.5}, {"pair": "Fe1–Fe2", "distance_Å": 3.17, "neighbours": 1, "spins": "opposed", "J_meV": -8.0}, {"pair": "Fe1–Fe1", "distance_Å": 5.2, "neighbours": 2, "spins": "opposed", "J_meV": -0.8}]}, "structure": {"cell": {"a": 10.692, "b": 5.72, "c": 10.39, "beta": 109.52}, "sites": [["Fe", "4a", 0, 0.0057, 0], ["Fe", "4a", 0.002, 0.2815, 0.2654], ["Fe", "4a", 0.2429, 0.2288, 0.5051], ["O", "4a", 0.1082, 0.0379, 0.3885], ["F", "4a", 0.0913, 0.2432, 0.1324], ["F", "4a", 0.1237, 0.2288, 0.6147], ["F", "4a", 0.1318, 0.4831, 0.3874], ["F", "4a", 0.366, 0.0243, 0.6397], ["F", "4a", 0.3676, 0.263, 0.4061], ["F", "4a", 0.3813, 0.4673, 0.6254], ["F", "4a", 0.3928, 0.2605, 0.8822]], "relaxed_in": "r²SCAN+U (U = 2.5 eV on Fe)", "starting_structure": "a calculated one from the Alexandria database"}, "ground_state": {"method": "r²SCAN+U", "program": "dft", "energy_above_hull_meV_per_atom": 149, "magnetic_order": "antiferromagnetic"}, "notes_on_the_results": {"notes": ["They are fitted to E = −Σ J e·e over pairs of unit vectors, so a positive J favours parallel spins. There are 16 couplings, out to 5.2 Å, which take in those of longer bonds. Of the couplings, 9 are too small to tell from none, and taken as none. The fit has no separate term for one bond within that reach, at 5.21 Å, so its coupling is either missing or taken in by others. The fit misses the energies by 0.40 meV per spin, where those energies span 28 meV per spin. With only 7 of the couplings it misses by 0.51, so the others may be standing in for something else, and the results are rough.", "All of one atom's couplings add up to: Fe1 +29.3, Fe2 +7.09, Fe3 +25.8 meV. In such a sum each counts as positive where it favours this order. In the model, parallel spins lie 27 meV per spin above this order, with the structure held.", "Cooled in UppASD, the model ends in a spiral or canted state, 0.48 meV per spin below this order. That gain is 4.4% of the cooled state's energy. In that state the Fe1–Fe3 pairs at 3.16 Å that are opposed in this order have a mean cosine of −0.55, and the Fe2–Fe3 pairs at 3.16 Å that are parallel in this order have a mean cosine of −0.16. The gain is under twice what the fit misses its own energies by, so it doesn't show which state is really lower.", "In a classical Monte Carlo (UppASD) the cooled state orders at 9.0 K, against 97 K in mean field. Since that state isn't the collinear order that was calculated, neither of its temperatures is given as a value."]}, "run_times": {"this_property": ["r²SCAN+U single point, 18 runs (spin-polarised): from 10 s (22 atoms, 32 k-points) to 23 s (44 atoms, 16 k-points) on 16 vCPUs (AMD EPYC), summing to 5.4 min.", "r²SCAN+U single point, 4 runs (22 atoms, 32 k-points, spin-polarised): 27 to 31 s each on 4 vCPUs (AMD EPYC), summing to 1.9 min.", "UppASD, classical Heisenberg Monte Carlo temperature scan with the model's ground state (6 spins and 14 couplings per cell, supercells of some thousands of spins): 50 s on 16 vCPUs (AMD EPYC).", "Together these used 1.8 vCPU-hours."]}}